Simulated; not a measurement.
{"formula": "Ta3CSe3", "space_group": "R-3", "property": "band gap", "method": {"name": "HSE06, without phonons or spin–orbit coupling, but for the values that name the coupling", "program": "dft", "known_error": "In our tests HSE06 closed several narrow gaps, of up to 0.3 eV, and an optical one of 0.75 eV. A zero can also be false where the real crystal has a lower symmetry."}, "notes": ["The calculation keeps the crystal's symmetry, so it could miss a gap that needs orbitals or charges to order, or atoms to pair."], "structure": {"cell": {"a": 5.713, "c": 27.359}, "sites": [["Ta", "18f", -0.0001, 0.3512, 0.0444], ["C", "6c", 0, 0, 0.3334], ["Se", "18f", -0.0002, 0.3298, 0.8923]], "relaxed_in": "r²SCAN+rVV10", "starting_structure": "a calculated one from the Alexandria database"}, "values": {"band_gap_eV": 0.0, "band_gap_with_spin_orbit_eV": 0.0}, "ground_state": {"method": "r²SCAN+rVV10", "program": "dft", "energy_above_hull_meV_per_atom": 82, "band_gap_eV": 0.0, "band_gap_with_spin_orbit_eV": 0.0, "magnetic_order": "none"}, "notes_on_the_results": {"notes": ["When HSE06 is made self-consistent with spin–orbit coupling, there is still no gap."]}, "run_times": {"this_property": ["HSE06 single point with band energies (14 atoms, 64 k-points, bands at 5 k-points): 24 s on 16 vCPUs (AMD EPYC).", "HSE06 single point (14 atoms, 64 k-points): 14 s on 16 vCPUs (AMD EPYC).", "r²SCAN+SOC single point with band energies (14 atoms, 108 k-points, with a search for the band edges over many further k-points): 34 s on 16 vCPUs (AMD EPYC).", "HSE06+SOC single point with band energies (14 atoms, 64 k-points, bands at 3 k-points): 3.0 min on 32 vCPUs (AMD EPYC).", "r²SCAN single point (14 atoms, 32 k-points): 8 s on 4 vCPUs (Intel Xeon).", "r²SCAN single point (14 atoms, 392 k-points): 12 s on 16 vCPUs (Intel Xeon).", "r²SCAN single point with band energies (14 atoms, 196 k-points, bands at 148 k-points): 9 s on 16 vCPUs (AMD EPYC).", "Together these used 2.0 vCPU-hours."]}}